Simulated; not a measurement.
{"formula": "La3RhAu2", "space_group": "C2/m", "property": "Bader charges", "method": {"name": "r²SCAN, with Bader's analysis of the density", "program": "our DFT code", "known_error": "In our tests on over 100 crystals, our DFT code's and VASP's mean charges of an element differed by 0.01 e in the median, and by about 0.3 e at most, in perchlorates, where our DFT code's match a calculation with all the electrons."}, "notes": ["Sites are numbered by element in the order of the structure's list, and are given only where an element's atoms differ by 0.05 e or more.", "A Bader charge is not an oxidation state: in a salt it's usually smaller, and in an alloy it also counts how the atoms share the space.", "Our own script averages the atoms' charges, and gives any maximum of the density on a bond between two like atoms of a non-metal or metalloid to those atoms.", "Electrons between the atoms, as in an electride, count as an atom's unless the density has a maximum there.", "The values leave out spin–orbit coupling."], "structure": {"cell": {"a": 7.464, "b": 12.804, "c": 7.548, "beta": 108.87}, "sites": [["La", "4i", 0.2811, 0, 0.7792], ["La", "8j", 0.2444, 0.323, 0.7647], ["Rh", "4g", 0, 0.331, 0], ["Au", "2a", 0, 0, 0], ["Au", "2d", 0, 0.5, 0.5], ["Au", "4h", 0, 0.1534, 0.5]], "relaxed_in": "r²SCAN", "starting_structure": "a calculated one from the Alexandria database"}, "values": {"mean_charges_e": {"La": 1.47, "Rh": -1.71, "Au": -1.35}, "charges_of_unlike_sites_e": {"Au1": -1.38, "Au2": -1.35, "Au3": -1.33}, "mean_basin_volumes_Å3": {"La": 23.3, "Rh": 31.1, "Au": 34.8}}, "ground_state": {"method": "r²SCAN", "program": "our DFT code", "energy_above_hull_meV_per_atom": 46, "magnetic_order": "none"}, "run_times": {"this_property": ["Our DFT code, r²SCAN single point with Bader charges (12 atoms, 256 k-points): 35 s on 16 vCPUs (Intel Xeon)."]}}